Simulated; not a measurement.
{"formula": "La3Zn3Al2", "space_group": "Cmcm", "property": "orbital make-up of the electronic states", "method": {"name": "r²SCAN, with Löwdin's projections of the states", "program": "our DFT code", "known_error": "In our tests on 61 crystals, our DFT code and VASP agreed within 0.05 eV on a centre and 1 point on a share nine times in ten, but another choice of orbitals often changes a share by 10 to 60% of itself, and typically moves a centre by 0.1 eV, or by 0.3 for an early metal's d and 0.7 for a metal's p."}, "notes": ["Our DFT code projects the states on free atoms' orbitals, made orthogonal by Löwdin's method, and our own script averages over energy, so counts and shares are approximate.", "A shell's centre is the mean energy of the middle 80% of its filled states, over all its element's atoms, and its marks are the means around their 10% and 90% points. Its count includes its share of the bonds, so a formally empty shell has one too.", "In our tests against measurement (in arXiv:1505.05245 and arXiv:2007.11150), r²SCAN put the d states of Zn and Cd 1.6 to 3.2 eV too high.", "Energies are from the Fermi level, and states are counted down to −12 eV, or −17 for La 5d, Zn 3d and Al 3p. A shell may have gaps between its marks, so its centre is a mean and needn't be a level. Weight in a distant band can pull a mark far out, and the centre too.", "Densities of states are of both spins, and are converged to about 5%, except beside narrow peaks and in dips. Those at the Fermi level are averaged over about 0.1 eV, so beside a steep edge they take in its tail.", "The rest of the states lies in shells that aren't named, such as most elements' outer s, or in no orbital, as between the atoms. Most metals' empty p shells aren't projected on, so their neighbours' counts and shares take in part of that weight.", "The d shell of La is wide enough to take in part of the neighbours' states, so its weight in the filled states and at the Fermi level can be too high.", "The f shell of La is empty in the free atom, so its count is mixed in from other states, and its weight in the filled states and at the Fermi level depends much on the projection."], "values": {"filled_shells": {"La 5d": {"electrons_per_atom": 2.5, "centre_eV": -1.68, "lower_mark_eV": -5.2, "upper_mark_eV": -0.2}, "La 4f": {"electrons_per_atom": 0.1, "centre_eV": -1.1, "lower_mark_eV": -4.0, "upper_mark_eV": -0.1}, "Zn 3d": {"electrons_per_atom": 9.9, "centre_eV": -7.18, "lower_mark_eV": -7.4, "upper_mark_eV": -7.0}, "Al 3p": {"electrons_per_atom": 2.6, "centre_eV": -1.88, "lower_mark_eV": -5.2, "upper_mark_eV": -0.4}}, "states_at_the_fermi_level_per_eV_per_atom": 0.61, "mean_states_per_eV_per_atom_in_ranges_from_the_fermi_level": {"−1.5 to 0 eV": 0.76, "−0.3 to 0 eV": 0.71, "0 to 0.3 eV": 0.49, "0 to 1.5 eV": 0.71}, "shares_at_the_fermi_level_percent": {"La 5d": 59, "Al 3p": 16, "La 4f": 6, "Zn 3d": 1, "the rest": 18}, "states_at_the_fermi_level_per_eV_per_atom_of_its_element": {"La 5d": 0.95, "La 4f": 0.099, "Zn 3d": 0.012, "Al 3p": 0.39}}, "structure": {"cell": {"a": 4.646, "b": 10.942, "c": 15.176}, "sites": [["La", "4c", 0, 0.1043, 0.25], ["La", "8f", 0, 0.4005, 0.1067], ["Zn", "4c", 0, 0.8083, 0.25], ["Zn", "8f", 0, 0.1149, 0.034], ["Al", "8f", 0, 0.3005, 0.597]], "relaxed_in": "r²SCAN", "starting_structure": "a guess, made by putting other elements into a known structure and scaling its cell"}, "ground_state": {"method": "r²SCAN", "program": "our DFT code", "energy_above_hull_meV_per_atom": 19, "magnetic_order": "none"}, "notes_on_the_results": {"notes": ["Within 1.5 eV of the Fermi level the density of states, per eV and atom and averaged over about 0.1 eV, is highest (1.00) at −0.40 eV. It stays above half of that from −1.48 to +0.08 eV. Within 1.5 eV of the Fermi level it is lowest (0.45) at +0.15 eV."]}, "run_times": {"this_property": ["Our DFT code, r²SCAN single point with density of states (16 atoms, 192 k-points, 1,125-point k-mesh for the density of states): 64 s on 16 vCPUs (AMD EPYC)."]}}